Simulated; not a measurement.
{"step": "MoCl5* + Al* → MoCl4* + AlCl*", "face": "Mo(111)", "about": "Part of a network of reactions for the thermal atomic layer deposition of Mo on itself. The slab was cut from the crystal at rev-vdW-DF2's lattice (a = 3.149 Å), and is 9.7 Å thick, with its lowest 50% of atoms held. In rev-vdW-DF2 its surface energy is 8% above that of the lowest face that was tried, (110). In rev-vdW-DF2's tests of this slab with Cl, CO and an adatom, a finer k-mesh than the energies' moved an energy of adsorption by up to 0.03 eV (1.5%), a wider cell (where the site was the same) by 0.010 eV (0.6%), and more held layers by 0.06 eV (3.7%), where the percentages are of those energies' mean size.", "method": "Plane-wave PAW DFT in our DFT code. rev-vdW-DF2 made the structures and vibrations, from starts that learned potentials proposed, and r²SCAN+rVV10, optB88-vdW and RPBE are single points on those structures. optB88-vdW is close kin to rev-vdW-DF2, so their agreement shows little, and RPBE has no dispersion, so it binds large fragments too weakly. A star marks what is adsorbed. Each fragment is alone in its cell on a clean face, where a film that grows is crowded and rough. Energies are electronic, with no zero-point energy unless they say so. The slab is Mo84, with its lowest 42 atoms held, in a cell of 1.20 nm² by 27.5 Å, with a dipole correction. Its k-mesh is 2×2 shifted for structures and 3×3 shifted for energies, which are extrapolated from a Gaussian smearing of 0.2 eV. Each energy had a search for lower electronic states. rev-vdW-DF2's also tested for a magnet, and the other methods have spin only where it found one. Reactants and products are each at their lowest found, and apart, from runs that aren't among those timed here. For a metal complex that any cycle doses, a whole silane, H2, O2, O3 and N2O, that is only among the forms in which it lands from the gas.", "search": "The learned potential PET-MAD began 36 scans and 80 guesses with the bonds half made, and refined the lowest.", "known_errors": ["Against 9 binding energies of H, O and small molecules on Ru, Rh and Ir, derived from measurements, the mean absolute error was 0.33 eV (29% of the mean size) in rev-vdW-DF2, 0.49 (43%) in r²SCAN+rVV10, 0.33 (29%) in optB88-vdW and 0.29 (25%) in RPBE. In rev-vdW-DF2, all of them were too strong. RPBE's error is mostly that of NH₃ and two alkanes, which it binds too weakly or not at all. In rev-vdW-DF2, 7 differences between them of over 0.2 eV (0.61 on average) were 25% off, and 100% had the right sign. So rev-vdW-DF2 missed our pass mark (0.2 eV and 25%, with differences under 50% off and 85% right in sign). Trends between faces are barely tested. No measured case had a halogen, a precursor or a large ligand, or was on Mo or a compound.", "In all 26 whole reactions that were checked against tabulated enthalpies (of metal halides, carbonyls and RuO₄), all four methods put the way from the gaseous precursor to the film too far uphill, by a mean 1.6 to 1.9 eV a molecule (47% to 57% of the mean size). Their spread doesn't show this error, and how it's shared among the steps is unknown.", "A random 162 steps were searched again on PET-MAD alone, about three times as hard and from another seed. In rev-vdW-DF2 its top was over 0.1 eV lower (about 14% of a typical barrier) in 24, and that much higher in 11. Only 10 of the lower ones were converged saddles that lead to the products, and those were at most 0.5 eV lower.", "As a test of the program alone, VASP made r²SCAN+rVV10 single points on the same structures for 1099 steps of smaller fragments without spin. Its barriers differed from our DFT code's by a mean 0.004 eV (0.6% of their mean size), and by at most 0.03."], "outcome": "Its barrier is unknown, which doesn't show that the step is slow. The search with the potential found no path from these reactants to these products.", "reaction_energy_eV": {"rev-vdW-DF2": -0.28, "r²SCAN+rVV10": -0.23, "optB88-vdW": -0.4, "RPBE": -0.47, "range": "0.24 eV, 70% of their mean size (0.17 eV without RPBE)", "signs": "agree"}, "run_times": ["a search for a fragment's poses with the learned potential PET-MAD (90 atoms): 854 s on 16 vCPUs (Intel Xeon).", "a search for a step's saddles with the learned potential PET-MAD (91 atoms): 1,904 s on 16 vCPUs (Intel Xeon)."]}